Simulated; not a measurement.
{"formula": "Pd3Ag2Au", "space_group": "P2_1/m", "property": "orbital make-up of the electronic states", "method": {"name": "r²SCAN, with Löwdin's projections of the states", "program": "our DFT code", "known_error": "In our tests on 61 crystals, our DFT code and VASP agreed within 0.05 eV on a centre and 1 point on a share nine times in ten, but another choice of orbitals often changes a share by 10 to 60% of itself, and typically moves a centre by 0.1 eV, or by 0.3 for an early metal's d and 0.7 for a metal's p."}, "notes": ["Our DFT code projects the states on free atoms' orbitals, made orthogonal by Löwdin's method, and our own script averages over energy, so counts and shares are approximate.", "A shell's centre is the mean energy of the middle 80% of its filled states, over all its element's atoms, and its marks are the means around their 10% and 90% points. Its count includes its share of the bonds, so a formally empty shell has one too.", "Energies are from the Fermi level, and states are counted down to −12 eV. A shell may have gaps between its marks, so its centre is a mean and needn't be a level. Weight in a distant band can pull a mark far out, and the centre too.", "Densities of states are of both spins, and are converged to about 5%, except beside narrow peaks and in dips. Those at the Fermi level are averaged over about 0.1 eV, so beside a steep edge they take in its tail.", "The rest of the states lies in shells that aren't named, such as most elements' outer s, or in no orbital, as between the atoms. Most metals' empty p shells aren't projected on, so their neighbours' counts and shares take in part of that weight.", "These states are calculated without spin–orbit coupling, which would split Au 5d."], "values": {"filled_shells": {"Pd 4d": {"electrons_per_atom": 9.4, "centre_eV": -2.01, "lower_mark_eV": -4.5, "upper_mark_eV": -0.6}, "Ag 4d": {"electrons_per_atom": 9.8, "centre_eV": -4.24, "lower_mark_eV": -5.5, "upper_mark_eV": -2.1}, "Au 5d": {"electrons_per_atom": 9.7, "centre_eV": -3.99, "lower_mark_eV": -5.5, "upper_mark_eV": -1.6}}, "states_at_the_fermi_level_per_eV_per_atom": 0.52, "mean_states_per_eV_per_atom_in_ranges_from_the_fermi_level": {"−1.5 to 0 eV": 1.55, "−0.3 to 0 eV": 0.63, "0 to 0.3 eV": 0.4, "0 to 1.5 eV": 0.28}, "shares_at_the_fermi_level_percent": {"Pd 4d": 66, "Ag 4d": 5, "Au 5d": 5, "the rest": 24}, "states_at_the_fermi_level_per_eV_per_atom_of_its_element": {"Pd 4d": 0.69, "Ag 4d": 0.074, "Au 5d": 0.14}}, "structure": {"cell": {"a": 5.647, "b": 4.015, "c": 8.498, "beta": 90.5}, "sites": [["Pd", "2e", 0.1214, 0.25, 0.0825], ["Pd", "2e", 0.1253, 0.25, 0.7519], ["Pd", "2e", 0.6242, 0.25, 0.4165], ["Ag", "2e", 0.1231, 0.25, 0.4168], ["Ag", "2e", 0.6279, 0.25, 0.0846], ["Au", "2e", 0.6261, 0.25, 0.7485]], "relaxed_in": "r²SCAN", "starting_structure": "a calculated one from the Alexandria database"}, "ground_state": {"method": "r²SCAN", "program": "our DFT code", "energy_above_hull_meV_per_atom": 8, "magnetic_order": "none"}, "notes_on_the_results": {"notes": ["Within 1.5 eV of the Fermi level the density of states, per eV and atom and averaged over about 0.1 eV, is highest (2.07) at −0.75 eV. Within 1.5 eV of the Fermi level it is lowest (0.20) at +0.70 eV."]}, "run_times": {"this_property": ["Our DFT code, r²SCAN single point with density of states (12 atoms, 315 k-points, 1,536-point k-mesh for the density of states): 52 s on 16 vCPUs (AMD EPYC)."]}}